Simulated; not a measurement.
{"fragment": "Cl", "formula": "Cl", "covered_by": "CH3*, 14 in the cell, or 10.3 a nm²", "face": "C54-TiSi₂(111)", "about": "Part of a network of reactions for the thermal atomic layer deposition of TiSi2 on itself. The slab was cut from the crystal at rev-vdW-DF2's lattice (a = 4.805, b = 8.267, c = 8.541 Å), and is 6.9 Å thick, with its lowest 42% of atoms held and Si outermost. In rev-vdW-DF2 it had the lowest surface energy of 26 endings of 9 low-index faces that aren't polar, each in its smallest cell, at chemical potentials midway between those of the film's equilibria with its two neighbouring solids. In rev-vdW-DF2's tests of this slab with Cl, CO and an adatom, a finer k-mesh than the energies' moved an energy of adsorption by up to 0.01 eV (1.1%), a wider cell (where the site was the same) by 0.006 eV (0.5%), and more held layers by 0.04 eV (3.5%), where the percentages are of those energies' mean size. The film is taken to be this form of the crystal, though it may grow in another, or be amorphous.", "method": "Plane-wave PAW DFT in our DFT code. rev-vdW-DF2 made the structures and vibrations, from starts that learned potentials proposed, and r²SCAN+rVV10, optB88-vdW and RPBE are single points on those structures. optB88-vdW is close kin to rev-vdW-DF2, so their agreement shows little. RPBE has no dispersion, so it binds large fragments too weakly, to the slab and to each other. A star marks what is adsorbed. Energies are electronic, with no zero-point energy unless they say so. PET-MAD ran with D3 dispersion. The slab is Ti24Si48, with its lowest 30 atoms held, in a cell of 1.36 nm² by 25 Å, with a dipole correction. Its k-mesh is 2×2 shifted for structures and 3×3 for energies, which are extrapolated from a Gaussian smearing of 0.2 eV. Each energy had a search for lower electronic states. rev-vdW-DF2's also tested for a magnet, and the other methods have spin only where it found one. In a bond or a structure the slab's atoms are marked (s) and the layer's (l), and z is from the slab's highest atom under the layer alone. Atoms count as bonded within 1.22 times the sum of their covalent radii plus 0.1 Å, and hollows of different stacking aren't told apart. Wavenumbers are with the slab held still, so by the reduced mass the stretch of a bond to one of its atoms is too low, by up to about half where that atom is much the lighter. The layer is held still too, so the stretch of a heavy atom's bond to one of its light atoms can be several times too low. The layer's copies are spectators, and whatever the equation names is added to them. Every structure has that same count, which stay whole on the slab but are arranged anew, and its energy is taken against the layer alone, as its own search arranged it, which needn't be the lowest way. What is added can squeeze the spectators into the rest of a small cell, which can cost more than on a wide face at this coverage. Only a metal atom that is added, bare or in a complex, may bond to spectators, and not if one of its ligands is their like. Any other bond to one counts as another species, and so as another step. Whether such a layer would form, or last at a process's temperature, isn't tested here.", "the_layer_alone_in_rev-vdW-DF2": {"copies_by_their_bonds": {"C to 1 Si": 9, "C to 1 Si and 1 Ti; H to 1 Ti": 3, "C to 1 Si and 1 Ti": 1, "C to 1 Si and 2 Ti; H to 1 Ti (×2)": 1}, "it_rebuilds_the_face": "It moves atoms of the slab by up to about 1.6 Å."}, "known_errors": ["Against 9 binding energies of H, O and small molecules on Ru, Rh and Ir, derived from measurements, the mean absolute error was 0.33 eV (29% of the mean size) in rev-vdW-DF2, 0.49 (43%) in r²SCAN+rVV10, 0.33 (29%) in optB88-vdW and 0.29 (25%) in RPBE. In rev-vdW-DF2, all of them were too strong. RPBE's error is mostly that of NH₃ and two alkanes, which it binds too weakly or not at all. In rev-vdW-DF2, 7 differences between them of over 0.2 eV (0.61 on average) were 25% off, and 100% had the right sign. So rev-vdW-DF2 missed our pass mark (0.2 eV and 25%, with differences under 50% off and 85% right in sign). Trends between faces are barely tested. No measured case had a halogen, a precursor or a large ligand, or was on Mo or a compound.", "That check is of clean faces. Among spectators only two values were checked, water's binding among O on Ru and CO's barrier to burning among O on Rh (with 0.44 of a layer, against the measured 0.5), and the mean absolute error was 0.18 eV (20% of the mean size) in rev-vdW-DF2, 0.33 (37%) in r²SCAN+rVV10, 0.18 (21%) in optB88-vdW and 0.27 (30%) in RPBE. These are too few for a pass.", "A lower arrangement may exist. A fragment that is no step's reactant has seldom had such a start.", "Of 161 random states and tops on covered faces, a search twice as long from another seed found one lower by over 0.1 eV for 29 (18%), by 1.12 eV at most, and only a higher one for 25. It found one for 1 of the 2 that had none.", "In 14 random cases with no spin in the narrower cells, VASP's r²SCAN+rVV10 gave the saddles' heights over their two ends within 0.008 eV of this program's on average (1.0% of their mean size), and 0.04 eV at worst."], "search": "The learned potential PET-MAD relaxed 124 starts, and then 64 changes to the lowest. Some were set aside, as two spectators came within bonding distance (60 starts); one of the slab's atoms left its site (10 starts); a spectator broke up (3 starts). Another learned potential relaxed the lowest again. DFT relaxed 4 of the proposed structures.", "reaction": "Cl(g) → Cl*", "its_energy_eV": {"covered": {"rev-vdW-DF2": -3.01, "r²SCAN+rVV10": -3.05, "optB88-vdW": -3.08, "RPBE": -2.54, "range": "0.54 eV, 18% of their mean size (0.07 eV without RPBE)", "signs": "agree"}, "clean": {"rev-vdW-DF2": -3.3, "r²SCAN+rVV10": -3.32, "optB88-vdW": -3.25, "RPBE": -2.87}}, "rise_from_the_clean_face_eV": {"rev-vdW-DF2": 0.28, "r²SCAN+rVV10": 0.27, "optB88-vdW": 0.18, "RPBE": 0.33, "range": "0.15 eV, 57% of their mean size (0.10 eV without RPBE)", "signs": "agree"}, "in_rev-vdW-DF2": {"bonded": "Cl to 1 Si", "bonded_on_the_clean_face": "Cl to 1 Si and 1 Ti", "bonds_to_the_slab_Å": {"Cl1–Si(s)": [2.25]}, "bader_charge_e": -0.72, "work_function_eV": {"the_layer_alone": 3.66, "with_it": 4.04}, "to_the_nearest_spectators_Å": ["Cl1–H(l) 2.54", "Cl1–H(l) 2.63", "Cl1–H(l) 2.66"], "structure_Å": "Cl1 0.00 0.00 1.83; Si(s) -0.28 0.61 -0.32; H(l) 2.25 1.07 1.32; H(l) -2.31 1.26 1.86; H(l) 1.85 -1.61 0.81"}, "doubts": ["Some of these results are doubtful; see the notes after them."], "notes_on_the_results": {"doubts": ["Cl*, with the layer, moves an atom of the slab by about 1.93 Å, so it doesn't simply lie on the face as that was cut.", "In rev-vdW-DF2 3 of 4 starts of Cl* didn't stay as they were. The lowest of those moved an atom of the surface by 2.6 Å, 0.95 eV below the given state, which may be short-lived."]}, "run_times": ["a search for a fragment's layers with the learned potential PET-MAD (168 atoms): 6,295 s on 16 vCPUs (AMD EPYC).", "anneals by molecular dynamics, and relaxations with a learned potential, and not DFT (128 atoms): 128 s on one shared H100.", "relaxations with a learned potential, and not DFT, 2 runs (128 to 129 atoms): 1 to 2 s each on one shared H100.", "rev-vdW-DF2 relaxation of a slab in our DFT code, 9 runs (128 to 129 atoms): 94 to 327 s each on 16 vCPUs (AMD EPYC, Intel Xeon).", "rev-vdW-DF2 single point on a slab in our DFT code, with a search for lower electronic states, 4 runs (128 to 129 atoms): 44 to 676 s each on 16 vCPUs (AMD EPYC, Intel Xeon).", "a search for a fragment's poses with the learned potential PET-MAD (73 atoms): 40 s on 16 vCPUs (AMD EPYC).", "a search for a fragment's poses among spectators with the learned potential PET-MAD (129 atoms): 1,366 s on 16 vCPUs (AMD EPYC).", "r²SCAN+rVV10 single point on a slab in our DFT code, with a search for lower electronic states, 2 runs (128 to 129 atoms): 187 to 342 s each on 16 vCPUs (Intel Xeon).", "optB88-vdW single point on a slab in our DFT code, with a search for lower electronic states, 2 runs (128 to 129 atoms): 80 to 84 s each on 16 vCPUs (Intel Xeon).", "RPBE single point on a slab in our DFT code, with a search for lower electronic states, 2 runs (128 to 129 atoms): 35 to 46 s each on 16 vCPUs (AMD EPYC, Intel Xeon).", "rev-vdW-DF2 force constants of an adsorbate by finite differences in our DFT code (129 atoms): 93 s on 16 vCPUs (Intel Xeon)."]}